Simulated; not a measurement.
{"formula": "Ta4Ga2N", "space_group": "Pbam", "property": "electric field gradients and quadrupole couplings", "method": {"name": "r²SCAN", "program": "dft", "known_error": "In our tests on 74 crystals, 83 quadrupole couplings of various elements lay typically 10% from the measured ones, and within 25% four times in five, though small ones can be far off."}, "notes": ["The gradients are for atoms at rest. Vzz is the tensor's principal value of largest size. A coupling is the size of eQVzz/h, for the isotope's tabulated quadrupole moment Q (Stone, IAEA, INDC(NDS)-0833, 2021). A site's number counts its element's sites in the structure's order.", "Spin–orbit coupling is left out, which can move the gradients at and beside Ta. In our tests it moved some heavy elements' by next to nothing, and Bi's in Bi₂Se₃ by over half."], "caution": "Some of these results are doubtful; see the notes after them.", "values": {"sites": {"Ta1": {"Vzz_1e21_V_per_m2": 20.5, "asymmetry": 0.29, "isotope": "181Ta", "quadrupole_coupling_size_MHz": 1568, "highest_NQR_line_MHz": 333}, "Ta2": {"Vzz_1e21_V_per_m2": 24.2, "asymmetry": 0.11, "isotope": "181Ta", "quadrupole_coupling_size_MHz": 1851, "highest_NQR_line_MHz": 396}, "Ga": {"Vzz_1e21_V_per_m2": -8.72, "asymmetry": 0.64, "Vzz_axis": "at 87° to its shortest bond (to Ga)", "isotope": "69Ga", "quadrupole_coupling_size_MHz": 36.0, "highest_NQR_line_MHz": 19.2}, "N": {"Vzz_1e21_V_per_m2": 0.44, "asymmetry": 0.98, "isotope": "14N", "quadrupole_coupling_size_MHz": 0.219, "highest_NQR_line_MHz": 0.218}}}, "structure": {"cell": {"a": 7.206, "b": 9.857, "c": 3.04}, "sites": [["Ta", "4g", 0.1818, 0.08, 0], ["Ta", "4h", 0.1389, 0.8024, 0.5], ["Ga", "4g", 0.0621, 0.3734, 0], ["N", "2b", 0, 0, 0.5]], "relaxed_in": "r²SCAN", "starting_structure": "a calculated one from the Alexandria database"}, "ground_state": {"method": "r²SCAN", "program": "dft", "energy_above_hull_meV_per_atom": 112, "magnetic_order": "none"}, "notes_on_the_results": {"notes": ["By Löwdin's projections, Ga's p orbital along the axis of Vzz holds 0.95 electrons, and the two across it 0.75 each on average. These counts move charge from anions to cations, so they compare only between sites with like neighbours, and to about 0.03 electron. In our tests an imbalance of under 0.2 electron followed the gradient poorly.", "At Ta1, Ta2 and N, a coarser mesh of k-points may change the gradient by up to a quarter, or by 0.04 × 10²¹ V/m² where it is small.", "Where the asymmetry is near 1, Vzz's sign and axis say little."]}, "run_times": {"this_property": ["r²SCAN single point with electric field gradients, 2 runs (14 atoms): 8 s (440 k-points) and 15 s (900 k-points) on 16 vCPUs (AMD EPYC).", "r²SCAN single point (14 atoms, 440 k-points): 13 s on 16 vCPUs (AMD EPYC).", "Together these used 9.6 vCPU-minutes."]}}